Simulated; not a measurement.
{"series": "The residual resistivity of Cu (fcc) with Zr on sites of Cu", "what_changes": "their number", "about": "These values are gathered from the members' own records, and the series may have further members that aren't given here. A pair of members is compared in the methods that have both. The methods disagree on it if two put it in opposite orders, each by more than any stated margin, and it's otherwise too close to tell if one is within that margin. Signs are counted likewise. A percentage is null where the mean size is within the margin. Agreement between methods doesn't show that they're right.", "quantities": [{"quantity": "the residual resistivity, in µΩ·cm", "methods_and_checks": ["The Kubo–Greenwood formula on plane-wave DFT in VASP, with our own extrapolation from an added scattering rate η to none, in three random supercells of about 200 sites, with their atoms at rest after relaxations by a learned potential and then PBEsol. The cells' scatter leaves a value unsure by several per cent or more, in all the methods alike, so close members' order is unsure. We didn't calculate whether a crystal would hold so much disorder. We compared about 680 of our results with about 3 defects for each 100 sites, in PBEsol, with the dilute limit by another method and program, which they needn't match exactly. In hosts with ample carriers, about 530 defects with no spin gave a median of 0.99 times that limit, with four fifths between 0.78 and 1.22 times, and all between 0.3 and 2.5. Another 70 weak scatterers, whose limit is under 5 µΩ·cm, gave 0.8 to 2.3 times, and 34 that were run with spin 0.2 to 1.9. In semimetals and other hosts with few carriers, 46 gave 0.1 to 3.3 times. That leaves out the cases that we call unresolved and ten whose guests lay in another place, and no larger amount was compared. The functionals share these errors, so their spread is no bound on them. This method narrowly passed its lab check on crystals. r²SCAN (or PBEsol, for three with moments) was off by a factor of 1.32 on average, where our limit for passing is 1.35, against the measured residual resistivities of 21 crystals with 2 to 26% of vacancies or solutes. It gave 0.6 to 1.3 times the measured value, but 3.5 times for one nitride whose perfect crystal is unstable. It put in the right order all ten pairs that differ only in amount, and whose measured values differ by over 20%. None had interstitials or exchanged atoms, and none was of NiAl, TiN, Ru, Mo, Rh or Ir."], "members": [{"member": "2.9 for each 100 of all its sites", "r²SCAN": 29.8, "PBEsol": 30.0, "LDA": 30.0}, {"member": "5.8 for each 100 of all its sites", "r²SCAN": 66.7, "PBEsol": 67.1, "LDA": 67.2}, {"member": "12.0 for each 100 of all its sites", "r²SCAN": 115.0, "PBEsol": 113.0, "LDA": 113.0}], "agreement": {"margin": 2.0, "all methods": {"on_each_member's_sign": {"agree": 3, "disagree": 0}, "on_each_pair's_order": {"agree": 3, "disagree": 0}}, "PBEsol against r²SCAN": {"on_each_member's_sign": {"agree": 3, "disagree": 0}, "on_each_pair's_order": {"agree": 3, "disagree": 0}, "mean_difference": -0.467, "mean_absolute_difference_as_percent_of_the_mean_size": 1.2, "mean_absolute_difference_in_changes_between_members_as_percent_of_their_mean_size": 2.8}, "LDA against r²SCAN": {"on_each_member's_sign": {"agree": 3, "disagree": 0}, "on_each_pair's_order": {"agree": 3, "disagree": 0}, "mean_difference": -0.433, "mean_absolute_difference_as_percent_of_the_mean_size": 1.3, "mean_absolute_difference_in_changes_between_members_as_percent_of_their_mean_size": 2.9}}}]}